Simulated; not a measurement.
{"formula": "BaCoNiP2", "space_group": "I-4m2", "property": "plasma frequency and Fermi velocity", "method": {"name": "r²SCAN", "program": "The DFT code and BoltzTraP2 26.3.1", "known_error": "In our tests on 28 metals, its plasma frequencies missed the measured ones by 13% in the median and were mostly too high, most of all in the magnets Fe and FeSn, at 1.7 and 2.6 times the measured."}, "notes": ["BoltzTraP2 interpolated the bands from 207 irreducible k-points. The sums over the Fermi surface are at 300 K, without spin–orbit coupling, averaged over magnetic domains. The plasma frequency is Drude's, unscreened. All electrons are taken to have one mean free path λ, which isn't calculated. Correlations that make electrons heavier are left out.", "These are the figures of the magnetic order that is given, and can change much with that order.", "The remaining notes are on the crystal's structure and ground state.", "r²SCAN puts the magnetic metals Cr, Fe and Co too low in energy beside many of their compounds, so one that has been made can seem unstable, most of all where that element is among its competing phases.", "r²SCAN can give a metal moments that are too large, or that the real one lacks, and can choose the wrong order."], "caution": "The crystal's structure or ground state is in some doubt; see the notes after the results.", "values": {"plasma_frequency_eV": 3.31, "rms_fermi_velocity_1e5_m_per_s": 3.48, "resistivity_times_mean_free_path_1e-16_ohm_m2": 16.9, "lowest_plasma_frequency_eV": 2.73, "highest_plasma_frequency_eV": 3.57, "resistivity_times_mean_free_path_along_best_axis_1e-16_ohm_m2": 14.3, "resistivity_times_mean_free_path_along_worst_axis_1e-16_ohm_m2": 26.8}, "structure": {"cell": {"a": 3.83, "c": 12.362}, "sites": [["Ba", "2a", 0, 0, 0], ["Co", "2c", 0, 0.5, 0.25], ["Ni", "2d", 0, 0.5, 0.75], ["P", "4e", 0, 0, 0.3426]], "relaxed_in": "r²SCAN", "starting_structure": "a calculated one from the Alexandria database"}, "ground_state": {"method": "r²SCAN", "program": "dft", "energy_above_hull_meV_per_atom": 8, "magnetic_order": "antiferromagnetic", "kind_of_order_is_decided_in_this_method": false}, "notes_on_the_results": {"notes": ["The plasma frequency is 3.57 eV in the ab plane and 2.73 along c, with a root mean square of 3.31. On their own k-mesh, these sums have 0.63 states per eV and atom at the Fermi level.", "The resistivity times λ is 14.3 × 10⁻¹⁶ Ω m² in the ab plane and 26.8 along c, with a harmonic mean of 16.9.", "The remaining notes are on the crystal's structure and ground state.", "The magnetic order is undecided, since the lowest states are too close to rank with confidence."]}, "run_times": {"this_property": ["r²SCAN single point with band energies, 3 runs (10 atoms, 512 k-points, spin-polarised): from 54 s (bands at 80 k-points) to 1.7 min (bands at 320 k-points) on 16 vCPUs (AMD EPYC), summing to 3.8 min.", "BoltzTraP2, band interpolation and Boltzmann transport, 2 runs (10 atoms, 12 bands): 5 s (80 irreducible k-points) and 5 s (207 irreducible k-points) on 4 vCPUs (Intel Xeon).", "Together these used 61 vCPU-minutes."]}}